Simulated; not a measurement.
{"formula": "BaTiS3", "space_group": "Cmc2_1", "property": "Bader charges", "method": {"name": "r²SCAN, with Bader's analysis of the density", "program": "our DFT code", "known_error": "In our tests on over 100 crystals, our DFT code's and VASP's mean charges of an element differed by 0.01 e in the median, and by about 0.3 e at most, in perchlorates, where our DFT code's match a calculation with all the electrons."}, "notes": ["A Bader charge is not an oxidation state: in a salt it's usually smaller, and in an alloy it also counts how the atoms share the space.", "Our own script averages the atoms' charges, and gives any maximum of the density on a bond between two like atoms of a non-metal or metalloid to those atoms."], "caution": "The crystal's structure or ground state is in some doubt; see the notes after the results.", "values": {"mean_charges_e": {"Ba": 1.57, "Ti": 1.82, "S": -1.13}, "mean_basin_volumes_Å3": {"Ba": 26.7, "Ti": 8.7, "S": 27.2}}, "structure": {"cell": {"a": 6.798, "b": 11.794, "c": 5.836}, "sites": [["Ba", "4a", 0, 0.1655, 0], ["Ti", "4a", 0, 0.4772, 0.2654], ["S", "4a", 0, 0.328, 0.5052], ["S", "8b", 0.2444, 0.4211, 0.9911]], "relaxed_in": "r²SCAN", "starting_structure": "a calculated one from the Open Quantum Materials Database"}, "ground_state": {"method": "r²SCAN", "program": "our DFT code", "energy_above_hull_meV_per_atom": 0, "magnetic_order": "none"}, "notes_on_the_results": {"notes": ["The remaining notes are on the crystal's structure and ground state.", "In r²SCAN, a gap as narrow as this crystal's is often half the real one, or less."]}, "run_times": {"this_property": ["Our DFT code, r²SCAN single point with Bader charges (10 atoms, 200 k-points): 25 s on 4 vCPUs (AMD EPYC)."]}}